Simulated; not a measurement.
{"title": "On GaN(0001), with three Cl for every four top Ga atoms, one Ga atom takes 2 Br in exchange for the surface's halide", "sort": "ligand exchange", "process": "A model of a step in thermal atomic layer etching. Materials and reagents are varied systematically, so this pair needn't be a known or workable etch.", "surface": "GaN(0001), with three Cl for every four top Ga atoms. The reacting atom is one of the top Ga atoms, chosen for its bonds to Cl. It starts with 3 N and 2 Cl as neighbours, of which no Cl is terminal.", "notation": "Each energy is that of its equation's right side less the left, so it's negative where energy is released. What isn't in square brackets is a gas.", "series": [{"series": "On chlorides, heavier halides and chlorinated surfaces, a metal atom takes 2 Br in exchange for the surface's halide", "what_changes": "the surface", "here": "GaN(0001), with three Cl for every four top Ga atoms"}, {"series": "On GaN(0001), with three Cl for every four top Ga atoms, one Ga atom takes 2 of an anionic ligand in exchange for the surface's halide", "what_changes": "the ligand", "here": "Br"}, {"series": "On GaN(0001), with three Cl for every four top Ga atoms, one Ga atom takes one Br after another", "what_changes": "their number", "here": 2}], "method": {"slab": "The slab was cut from the bulk crystal, with 4 bilayers, and H on three in four of the back's N atoms, which fills its bands. The lowest 2 bilayers and those H are held. For this record DFT relaxed all but the 57 held atoms of the slab's 114 (Ga₄₈N₄₈H₉Cl₉), in a periodic cell of 11.01 by 11.01 Å at 120° (1.05 nm²) that is 32.5 Å high.", "dft": "Plane-wave PAW DFT in our DFT code, with a cutoff of 570 eV (around which the plane waves fade out), a 2×2 mesh of k-points shifted from Γ by 0.5 and 0.5 of a step, Gaussian smearing of 0.02 eV and a dipole correction. Each gas is one molecule in a box, at the same cutoff. Structures were converged on r²SCAN+rVV10's own forces, to 0.03 eV/Å unless a doubt says otherwise, by our optimiser, in which a learned potential only chooses the next point. Each energy is then a single point with a search for lower electronic states, magnetic ones included. The values in HSE06-D3(BJ), rev-vdW-DF2, RPBE and ωB97M-V are such single points on r²SCAN+rVV10's structures, and not those methods' own minima or saddles. RPBE has no dispersion term, so can put a state that dispersion binds, as it does a large adsorbed molecule, far too high.", "search": "Each changed surface was searched with the potential PET-MAD-S 1.6, learned from r²SCAN without spin, with D3(BJ) added, in 144 to 432 relaxations from random starts, short hot dynamics, ligands placed anew and hops of anions. Only forms in which every ligand is whole and bonded to the reacting atom, and no other metal atom has moved by over 1.6 Å, were counted. Those counts include a deeper search, from new starts and with more moves of anions, for the surface with 2 Br on its Ga atom and 2 Cl fewer. Molecules' shapes and spins were searched with the learned potential OrbMol-v2. DFT relaxed the lowest one or few of each, and its own lowest is given. A lower form may exist."}, "known_errors": ["This sort missed our check against the temperatures at which chlorosilanes and TiCl₄ begin to etch fluoride powders, which tests only an order. Over 17 cases, the energy of an atom's whole removal from one flat face in r²SCAN+rVV10 put 28 of 38 like pairs (74%) in the measured order, where the mark was 75% and chance gives 50%. Those cases rest on seven slabs, and no other ligand or sort of surface was tested.", "A search with twice the effort and another seed led DFT to a form of one of the changed surfaces over 0.1 eV lower in 11 of 46 repeated cases (by up to 1.33 eV). Those repeats were made without any deeper search. On halides, slabs with 1.5 to 2.1 times the atoms changed 12 cases' energies by 0.076 eV on average (2.1% of their mean size), and by at most 0.22. VASP, on the same structures and where it found the same total moments, changed 26 cases' energies by 0.035 eV on average (1.3% of their mean size), and by at most 0.18. A finer k-mesh changed 24 cases' energies by 0.007 eV on average (0.2% of their mean size), and by at most 0.08.", "With two or more ligands on the atom, one search alone can miss a far lower form. ", "Molecules and crystals passed our check of the changes between like cases, against measured or tabulated enthalpies, which include the vibrations that these energies lack. r²SCAN+rVV10's mean errors, with their shares of the enthalpies' mean size, were 0.17 eV (5%) for 19 sublimations of halides, 0.10 eV (9%) for 13 gaseous dimers and adducts, 0.31 eV (33%) for 9 gas reactions that each exchange two to four F for Cl (half of it from InF₃ alone) and 0.33 eV (35%) for 4 reactions that form gaseous acetylacetonates. In the first two groups its values mostly lie above the enthalpies. On r²SCAN+rVV10's structures the four shares were 4, 8, 50 and 52% in HSE06-D3(BJ); 11, 10, 39 and 46% in rev-vdW-DF2; 43, 42, 41 and 53% in RPBE; 4, 5, 35 and 24% in ωB97M-V.", "Energies are electronic ones, extrapolated to no smearing, with no zero-point, thermal or entropy terms and no spin–orbit coupling. They hold for this slab and coverage, and the slab's size wasn't varied for this case.", "These are differences between minima. No barrier was calculated, nor any decomposition of the ligands, and each gas is the one written molecule, though some would condense or form larger ones."], "doubts": ["The slab is undoped, so the field of the crystal's spontaneous polarisation isn't screened by carriers."], "values": [{"quantity": "energy to take up the last ligand from its acid", "definition": "[the surface with 1 Br on its Ga atom and 1 Cl fewer] + HBr → [the surface with 2 Br on its Ga atom and 2 Cl fewer] + HCl", "eV": {"r²SCAN+rVV10": -0.05, "HSE06-D3(BJ)": -0.15, "rev-vdW-DF2": -0.03, "RPBE": 0.09, "ωB97M-V": -0.04}, "agreement": "The 4 methods with dispersion agree on the sign, and span 0.12 eV. RPBE, without dispersion, has the opposite sign to r²SCAN+rVV10."}], "notes": ["With 2 Br, 1 of the surface's own Cl has gone to a new site, and that state's energy includes this, on which the methods can differ much.", "With 2 Br, a ligand is mainly bonded to a neighbouring Ga atom."], "states": {"about": "All of these are r²SCAN+rVV10's, unless a key names another method. An atom's number is its place in the cell, and a bonded neighbour is any atom within about 1.3 times the sum of the covalent radii. A slab's gap and edges are those of the whole thin slab at its k-points, surface states and underside included, so they aren't the material's own. Those points omit Γ, so they can overstate even the slab's gap, and serve only to compare states. The dipole is the whole cell's, and is positive where its positive end is on top. Numbers differ from state to state. Positions are those of the reacting atom, its ligands and their bonded neighbours, or of the atoms around a vacancy, with the vacuum along +z.", "each": [{"state": "the starting surface", "formula": "Ga₄₈N₄₈H₉Cl₉", "bonded_neighbours_Å": {"Ga90": "N74 1.95, N78 1.97, N81 1.98, Cl111 2.58, Cl107 2.64"}, "bonds_that_tie_it_to_the_surface_Å": {"Ga90": [1.95, 1.97, 1.98, 2.58, 2.64]}, "bader_charges_e": {"Ga90": 1.68}, "gap_eV": {"r²SCAN+rVV10": 3.03, "HSE06-D3(BJ)": 3.75}, "band_edges_from_the_vacuum_eV": {"r²SCAN+rVV10": {"highest_filled": -7.92, "lowest_empty": -4.89}, "HSE06-D3(BJ)": {"highest_filled": -8.5, "lowest_empty": -4.75}}, "dipole_e_Å": -2.03, "positions_Å": "N74 3.71 -0.10 14.73; N78 3.63 3.10 14.79; N81 6.39 1.68 14.70; Ga90 4.57 1.50 15.44; Cl107 2.76 0.96 17.29; Cl111 6.00 0.35 17.26"}, {"state": "the surface with 1 Br on its Ga atom and 1 Cl fewer", "formula": "Ga₄₈N₄₈H₉BrCl₈", "other_starts_relaxed_by_dft_lie_higher_by_eV": [0.02, 0.02, 0.02], "bonded_neighbours_Å": {"Ga90": "N74 1.94, N78 1.96, N81 1.97, Br114 2.53"}, "bonds_that_tie_it_to_the_surface_Å": {"Ga90": [1.94, 1.96, 1.97]}, "ligands'_bonds_to_metal_atoms_Å": ["Br: Br114–Ga90 2.53, Br114–Ga93 2.54"], "rise_from_its_starting_place_Å": -0.04, "bader_charges_e": {"Ga90": 1.63, "Br114": -0.46}, "gap_eV": {"r²SCAN+rVV10": 2.96, "HSE06-D3(BJ)": 3.67}, "dipole_e_Å": -2.06}, {"state": "the surface with 2 Br on its Ga atom and 2 Cl fewer", "formula": "Ga₄₈N₄₈H₉Br₂Cl₇", "bonded_neighbours_Å": {"Ga90": "N74 1.96, N81 1.97, N78 1.98, Br114 2.77, Br113 2.81"}, "bonds_that_tie_it_to_the_surface_Å": {"Ga90": [1.96, 1.97, 1.98]}, "ligands'_bonds_to_metal_atoms_Å": ["Br: Br113–Ga88 2.40, Br113–Ga90 2.81", "Br: Br114–Ga86 2.43, Br114–Ga90 2.77"], "rise_from_its_starting_place_Å": 0.01, "bader_charges_e": {"Ga90": 1.63, "Br113": -0.5, "Br114": -0.5, "sum over the ligands": -1.0}, "gap_eV": {"r²SCAN+rVV10": 2.97, "HSE06-D3(BJ)": 3.67}, "band_edges_from_the_vacuum_eV": {"r²SCAN+rVV10": {"highest_filled": -7.78, "lowest_empty": -4.81}, "HSE06-D3(BJ)": {"highest_filled": -8.33, "lowest_empty": -4.67}}, "dipole_e_Å": -1.98, "positions_Å": "N74 3.57 0.00 14.74; N78 3.76 3.20 14.72; N81 6.39 1.52 14.78; Ga86 4.60 -1.54 15.40; Ga88 1.92 3.12 15.35; Ga90 4.54 1.54 15.46; Br113 2.79 2.43 17.48; Br114 4.94 -0.32 17.46"}, {"state": "HBr", "formula": "HBr", "bonded_neighbours_Å": {"H1": "Br2 1.42"}, "bader_charges_e": {"H1": 0.13, "Br2": -0.13}}, {"state": "HCl", "formula": "HCl", "bonded_neighbours_Å": {"H1": "Cl2 1.28"}, "bader_charges_e": {"H1": 0.29, "Cl2": -0.29}}]}, "run_times": ["r²SCAN+rVV10 relaxation in our DFT code, with the learned potential PET-MAD choosing the steps, 7 runs (114 atoms): 67 to 185 s each on 16 vCPUs (AMD EPYC, Intel Xeon).", "r²SCAN+rVV10 single point in our DFT code, with a search for lower electronic states, 7 runs (114 atoms): 188 to 366 s each on 16 vCPUs (AMD EPYC, Intel Xeon).", "search for low forms with the learned potential PET-MAD and D3(BJ), 4 runs (114 atoms): 1,057 to 3,644 s each on 16 vCPUs (AMD EPYC).", "rev-vdW-DF2 single point in our DFT code, with a search for lower electronic states, 3 runs (114 atoms): 110 to 173 s each on 16 vCPUs (AMD EPYC, Intel Xeon).", "RPBE single point in our DFT code, with a search for lower electronic states, 3 runs (114 atoms): 128 to 189 s each on 16 vCPUs (AMD EPYC, Intel Xeon).", "HSE06-D3(BJ) single point in our DFT code, with a search for lower electronic states, 3 runs (114 atoms): 26 to 28 s each on one H100.", "ωB97M-V single point in our DFT code, with a search for lower electronic states, 3 runs (114 atoms): 71 to 87 s each on one H100.", "search for a molecule's low forms with the learned potential OrbMol-v2, 2 runs (2 atoms): 9 s each on 8 vCPUs (AMD EPYC).", "r²SCAN+rVV10 relaxation of a molecule in our DFT code, with the learned potential OrbMol-v2 choosing the steps, 2 runs (2 atoms): 13 s each on 16 vCPUs (AMD EPYC).", "r²SCAN+rVV10 single point of a molecule in our DFT code, with a search for lower electronic states, 2 runs (2 atoms): 36 to 37 s each on 8 vCPUs (AMD EPYC).", "rev-vdW-DF2 single point of a molecule in our DFT code, with a search for lower electronic states, 2 runs (2 atoms): 19 to 21 s each on 8 vCPUs (AMD EPYC).", "RPBE single point of a molecule in our DFT code, with a search for lower electronic states, 2 runs (2 atoms): 9 s each on 8 vCPUs (AMD EPYC).", "HSE06-D3(BJ) single point of a molecule in our DFT code, with a search for lower electronic states, 2 runs (2 atoms): 17 to 21 s each on 8 vCPUs (AMD EPYC).", "ωB97M-V single point of a molecule in our DFT code, with a search for lower electronic states, 2 runs (2 atoms): 59 to 60 s each on 8 vCPUs (AMD EPYC)."]}